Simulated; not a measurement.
{"formula": "MnFe3Cr2(PO4)6", "space_group": "P1", "property": "relaxed structure and formation energy", "method": {"name": "r²SCAN+U (U = 1.7 eV on Mn, 2.5 eV on Fe and 1 eV on Cr)", "program": "dft", "known_error": "On oxides and halides with a U in our tests, it missed measured formation enthalpies by 0.03 eV per atom and volumes by 1% on average. Its competing phases and elements may have used any of our builds. Put on one zero, their energies agreed within 0.13 meV per atom in nine of ten, but about one magnetic run in fifty ended in another state."}, "notes": ["A learned potential took the relaxation's first steps, and DFT finished it. No distortion of lower symmetry was looked for, except any that an order of spins or orbitals brings, so the crystal may be unstable against one.", "The hull is built from a list of measured and predicted phases of these elements, in the same method. Most of those were relaxed by a learned potential and then loosely by DFT, which in a few left the potential's cell as it was.", "The energies of the metals with a U, and of O₂, F₂ and Cl₂, each have a shift that is fitted to measured formation enthalpies.", "A label such as Fe1 counts that element's sites, in the structure's order.", "The formation energy is relative to Mn's fitted energy, Fe's fitted energy, Cr's fitted energy, black P (measured enthalpies usually start from red P or else from white P, which lies higher) and O₂'s fitted energy.", "In our tests on oxides, the gap in r²SCAN with a U missed measured ones by 0.5 eV on average, and was about as often too wide as too narrow.", "r²SCAN+U can choose the wrong magnetic order, or give one to a crystal that really has none.", "With a U, an order of the d orbitals can distort a crystal far more than it really does."], "caution": "Some of these results are doubtful; see the notes after them.", "structure": {"cell": {"a": 8.241, "b": 8.297, "c": 8.349, "alpha": 61.59, "beta": 62.23, "gamma": 62.16}, "sites": [["Mn", "1a", 0, 0, 0], ["Fe", "1a", 0.2123, 0.2071, 0.2088], ["Fe", "1a", 0.5083, 0.4991, 0.5001], ["Fe", "1a", 0.7114, 0.7095, 0.7081], ["Cr", "1a", 0.3592, 0.3538, 0.3559], ["Cr", "1a", 0.8604, 0.8525, 0.8529], ["P", "1a", 0.1102, 0.4013, 0.8066], ["P", "1a", 0.3096, 0.9014, 0.6015], ["P", "1a", 0.4048, 0.8066, 0.1037], ["P", "1a", 0.6105, 0.3057, 0.9069], ["P", "1a", 0.8063, 0.1038, 0.4069], ["P", "1a", 0.9111, 0.6051, 0.3055], ["O", "1a", 0.0369, 0.2424, 0.8523], ["O", "1a", 0.1049, 0.9116, 0.7484], ["O", "1a", 0.1154, 0.4514, 0.2893], ["O", "1a", 0.1875, 0.3591, 0.9592], ["O", "1a", 0.2471, 0.8513, 0.0293], ["O", "1a", 0.2607, 0.4179, 0.6021], ["O", "1a", 0.2973, 0.1074, 0.4489], ["O", "1a", 0.3622, 0.9613, 0.1773], ["O", "1a", 0.3627, 0.7476, 0.5218], ["O", "1a", 0.4188, 0.6015, 0.2581], ["O", "1a", 0.4572, 0.2888, 0.1094], ["O", "1a", 0.4615, 0.8574, 0.6826], ["O", "1a", 0.5394, 0.3489, 0.7493], ["O", "1a", 0.6014, 0.2601, 0.4246], ["O", "1a", 0.6093, 0.7928, 0.9509], ["O", "1a", 0.686, 0.4599, 0.8656], ["O", "1a", 0.7562, 0.5334, 0.3396], ["O", "1a", 0.7682, 0.1009, 0.9187], ["O", "1a", 0.7944, 0.9494, 0.6125], ["O", "1a", 0.8401, 0.0291, 0.2593], ["O", "1a", 0.866, 0.6728, 0.4645], ["O", "1a", 0.9261, 0.7642, 0.1009], ["O", "1a", 0.9541, 0.605, 0.7943], ["O", "1a", 0.9636, 0.1793, 0.361]], "relaxed_in": "r²SCAN+U (U = 1.7 eV on Mn, 2.5 eV on Fe and 1 eV on Cr)", "before_relaxation": {"source": "a calculated one from the Materials Project", "space_group": "R3", "cell": {"a": 8.637, "c": 20.369}, "sites": [["Mn", "3a", 0, 0, 0], ["Fe", "3a", 0, 0, 0.2083], ["Fe", "3a", 0, 0, 0.5018], ["Fe", "3a", 0, 0, 0.7086], ["Cr", "3a", 0, 0, 0.3554], ["Cr", "3a", 0, 0, 0.8544], ["P", "9b", 0.0008, 0.299, 0.1047], ["P", "9b", 0.0346, 0.6671, 0.2721], ["O", "9b", 0.0095, 0.1768, 0.7831], ["O", "9b", 0.0085, 0.8328, 0.2833], ["O", "9b", 0.0129, 0.8064, 0.6669], ["O", "9b", 0.0141, 0.2058, 0.166], ["O", "9b", 0.1348, 0.4586, 0.7089], ["O", "9b", 0.14, 0.6796, 0.2104], ["O", "9b", 0.1663, 0.4921, 0.094], ["O", "9b", 0.1663, 0.6767, 0.5932]]}}, "values": {"formation_energy_eV_per_atom": -2.256, "energy_above_hull_meV_per_atom": 55, "band_gap_eV": 1.35, "gap_is_direct": false, "least_direct_gap_eV": 1.38, "density_g_per_cm3": 3.53, "volume_Å3_per_atom": 11.71, "magnetic_order": "ferrimagnetic", "kind_of_order_is_decided_in_this_method": true, "net_moment_μB_per_formula_unit": 1.0, "dimensions_of_bonding": 3, "is_polar": true, "nearest_neighbours_Å": {"P–O": 1.49, "Mn–O": 1.88, "Fe–O": 1.89, "Cr–O": 1.99}, "neighbours": {"Mn": "6 O at 1.88 to 2.21 Å [MnO₆ octahedron, uneven bonds, angles 75 to 102°]", "Fe1, Fe2 and Fe3": "6 O at 1.89 to 2.13 Å [FeO₆ octahedron, uneven bonds, angles 74 to 104°]", "Cr1 and Cr2": "6 O at 1.99 to 2.09 Å [CrO₆ octahedron, angles 73 to 105°]", "P1, P2, P3, P4, P5 and P6": "4 O at 1.49 to 1.58 Å", "O1, O5 and O20": "1 P at 1.49 to 1.52 Å and 1 Mn at 1.88 to 2.01 Å (P–O–Mn 147 to 152°)", "O2, O18 and O22": "1 P at 1.55 to 1.58 Å, 1 Cr at 1.99 to 2.09 Å and 1 Mn at 1.99 to 2.21 Å", "O3, O6, O7, O10, O11, O14, O15, O19 and O23": "1 P at 1.56 to 1.57 Å, 1 Cr at 2.01 to 2.07 Å and 1 Fe at 2.06 to 2.13 Å", "O4, O8, O9, O12, O13, O16, O17, O21 and O24": "1 P at 1.51 Å and 1 Fe at 1.89 to 1.92 Å (P–O–Fe 146 to 152°)"}, "shortest_distances_of_other_pairs_Å": {"Mn–Cr": 2.9, "Fe–Cr": 2.91}, "lowest_mixture_of_other_formulas": [{"formula": "FePO4", "space_group": "P-1", "share_of_atoms": 0.5, "formation_energy_eV_per_atom": -2.197, "structure_is_from": "the Materials Project"}, {"formula": "CrPO4", "space_group": "Imma", "share_of_atoms": 0.333, "formation_energy_eV_per_atom": -2.47, "structure_is_from": "the Materials Project"}, {"formula": "MnPO4", "space_group": "P2_1/c", "share_of_atoms": 0.167, "formation_energy_eV_per_atom": -2.34, "structure_is_by_analogy": true}], "energy_above_that_mixture_meV_per_atom": 55}, "notes_on_the_results": {"notes": ["The crystal's relaxation began in space group R3 with 36 atoms in the primitive cell, and didn't keep that symmetry.", "Through its 6 O, Mn shares a face with 1 Cr, and corners with 6 P. Through its 6 O, each Fe shares a face with 1 Cr, and corners with 6 P. Through its 6 O, Cr1 shares faces with 2 Fe, and corners with 6 P. Through its 6 O, Cr2 shares faces with 1 Mn and 1 Fe, and corners with 6 P. Through its 4 O, each P shares corners with 1 Mn, 3 Fe and 2 Cr.", "The FePO₄ in the mixture lies 17 meV per atom below a measured form, which is in space group P3_121 (COD 1518115).", "No other structure of this formula was found to lie lower.", "Occupations of the d shells' natural orbitals, out of 1 for each spin, with U = 1 eV on Cr and 2.5 eV on Fe and 1.7 eV on Mn: Mn, majority 0.99 × 3, 0.98, 0.39 and minority 0.22, 0.15, 0.09, 0.07, 0.06; Fe1, majority 1.00, 0.99 × 4 and minority 0.22, 0.21, 0.11 × 2, 0.08; Fe2, majority 1.00, 0.99 × 4 and minority 0.22, 0.21, 0.11 × 2, 0.08; Fe3, majority 1.00, 0.99 × 4 and minority 0.22, 0.21, 0.11 × 2, 0.08. Other sites are left out.", "The electrons with a U may settle in several states, and this is the lowest that a search found in this cell. The orbitals with a U have less symmetry than the starting structure, and the atoms were free to follow.", "The band gap is indirect, from the zone-boundary point k = (0, 0.5, 0) to the zone-boundary point k = (0, 0.5, 0.5). Both edges of the gap belong to the minority spin. The least direct gap within one spin lies at a point near k = (0.02, 0.29, 0.26). Here k is in the reciprocal axes of the conventional cell."]}, "run_times": {"relaxation_and_ground_state": ["The learned potential PET-OMat, first guess at the structure, which DFT may not use (36 atoms): 13 s on 4 vCPUs (AMD EPYC).", "r²SCAN+U single point (36 atoms, 3×3×3 k-mesh, spin-polarised): 27 s on 16 vCPUs (AMD EPYC).", "r²SCAN+U search for the lowest filling of the orbitals, 3 runs (36 atoms, spin-polarised, light settings): from 66 s (8 k-points) to 17 min (9 k-points) on 4 vCPUs (AMD EPYC), summing to 22 min.", "r²SCAN+U single point, 62 runs (spin-polarised): from 15 s (36 atoms, 3×3×3 k-mesh, light settings) to 48 s (72 atoms, 18 k-points, light settings) on 16 vCPUs (AMD EPYC), summing to 31 min.", "r²SCAN+U relaxation, 9 runs (spin-polarised): from 1.8 min (36 atoms, 50 k-points, 7 steps) to 7.7 min (72 atoms, 60 k-points, 7 steps) on 16 vCPUs (AMD EPYC), summing to 32 min.", "r²SCAN+U single point with band energies, 3 runs (36 atoms, 120 k-points, spin-polarised): from 97 s (bands at 15 k-points) to 3.1 min (bands at 121 k-points) on 16 vCPUs (AMD EPYC), summing to 7.7 min.", "Together these used 21 vCPU-hours."]}}